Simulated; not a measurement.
{"material": "C2/c Y₂SiO₅(11-1) on Im-3m Mo(110)", "what": "A dielectric film's permittivity, and the inverse capacitance of its ideal interface, calculated in r²SCAN+rVV10", "check_against_measurements": "The interface capacitance from this method failed its check against measurements, so it is only an ideal, abrupt interface's and shouldn't be taken for a real device's. On six measured capacitors it did worse than guessing, being about 60 m²/F too low for two of amorphous Al₂O₃, for which sapphire stood in, and from 7 too low to 9 too high for the others. The permittivities were far better than guessing, but also missed the bars that were set beforehand: the static one through a few crystals with soft modes, and the electronic one narrowly.", "cell": {"method": "Both lattices are from r²SCAN+rVV10 in VASP, and the electrode is strained to fit the film. This is the pair's smallest fit, whose faces needn't be those that would grow. The learned potential PET-MAD, with D3's dispersion, relaxed 32 placings and chose the endings and how the two lie. r²SCAN+rVV10 in our DFT code then relaxed the stack to 0.01 eV/Å, within any symmetry that it nearly had, and with the electrode's last 3 Å held where that potential left it. The DFT runs have no spin. It wasn't searched for unstable modes, and nothing tests whether the two would react.", "film": {"bulk_lattice_lengths_A": [14.412, 6.704, 10.377], "atoms": 128, "thickness_between_outer_atoms_A": 22.0, "plane_at_the_interface_before_relaxing": "1 Y and 2 O"}, "electrode": {"bulk_lattice_lengths_A": [3.149, 3.149, 3.149], "atoms": 55, "thickness_between_outer_atoms_A": 9.0, "plane_at_the_interface_before_relaxing": "11 Mo", "strain_in_the_plane": "+2.5% and −4.0%"}, "shortest_distance_across": "2.08 Å, from the electrode's Mo to the film's O"}, "definitions": "The permittivity is along the film's normal. For a film of thickness t, 1/C per area is t/(ε ε₀) plus this one interface's inverse capacitance, and a capacitor's other interface adds its own. t counts from where the film would begin if all its atoms had the density of its middle, and each Å by which that plane is moved into the film adds 11.29/ε m²/F. A negative value only means that the film acts thinner than t. The added oxide thickness is the same quantity in Å of SiO₂. The electrode's imperfect screening is included. A small part of that, the Fermi level's rise within its bands, was worked out from its levels outside the program. Here t counts from 1.43 Å above the electrode's highest atom. Our DFT code's own output counts t from the input's dielectric_boundary, midway between the two sides, and lacks that small part, so it prints another value.", "with_relaxed_ions": {"method": "r²SCAN+rVV10, on 4×3 k-points with 0.15 eV of Gaussian smearing. A charged sheet over the film draws in 3×10¹² electrons per cm², and the values come from a straight line through the potential's change in the film. The ions relax in its field, at 0 K, with the film free along its normal and in shear but clamped in its plane. Constant forces cancel those that the first relaxation left.", "program": "Our DFT code (PAW, 500 eV)", "known_error": "The permittivity was a median of 4% from measurements at room temperature, on 39 crystals, but four of the five measured above 30 came out 18 to 110% too high. The inverse capacitance failed its check, and in trials on about 40 stacks a thicker film, a tighter relaxation or an electrode's finer k-mesh moved it by up to 0.8 m²/F, but for one that then fell into another structure.", "warnings": ["Some of these results are doubtful; see the notes after them."], "errors_from_the_lines_bend_and_any_leak_alone": {"permittivity": 0.1, "inverse_capacitance_m2_per_F": 0.1}, "static_permittivity": 11.3, "inverse_interface_capacitance_m2_per_F": -0.5, "added_oxide_thickness_A": -0.2, "notes_on_the_results": {"warnings": ["The gate stack's results may be inaccurate because the permittivity varies by 1.3% near the middle of the film. Use a thicker film of one material."]}}, "with_frozen_ions": {"method": "r²SCAN+rVV10, on 4×3 k-points with 0.15 eV of Gaussian smearing. A charged sheet over the film draws in 3×10¹² electrons per cm², and the values come from a straight line through the potential's change in the film. The ions are frozen.", "program": "Our DFT code (PAW, 500 eV)", "known_error": "The permittivity was 5% too high on average, against 36 measured crystals. This inverse capacitance wasn't compared with measurements. A k-mesh twice as fine moved it by up to 0.3 m²/F on ten electrodes. VASP repeated it within 0.5 on five of the six stacks that had a value in both codes.", "errors_from_the_lines_bend_and_any_leak_alone": {"permittivity": 0.006, "inverse_capacitance_m2_per_F": 0.07}, "electronic_permittivity": 3.33, "inverse_interface_capacitance_m2_per_F": -0.5, "added_oxide_thickness_A": -0.2}, "bulk_crystal": {"method": "The dielectric response of the film's bulk crystal in r²SCAN+rVV10, along the film's normal, at 0 K and in a fixed cell", "program": "our DFT code", "known_error": "Against measurements, the electronic value was 5% too high on average (41 crystals). The static one was a median of 5% off (43), but up to 60% too high where a mode is soft, and over three times too high in rutile.", "warnings": ["Some of these results are doubtful; see the notes after them."], "pressure_at_this_lattice_GPa": -0.3, "static_permittivity": 11.3, "electronic_permittivity": 3.33, "notes_on_the_results": {"warnings": ["The static dielectric tensor may be off by 0.1% because a polar mode is soft. Rerun with .accuracy('high') and without any SCF tolerance, then compare the two tensors."]}}, "structure": {"about": "As relaxed above. The first 128 atoms are the film's.", "cell_in_the_plane_A": [[7.948, 0.0], [-0.104, 9.545]], "symbols": "O O Y O O Y O Si O Y Y O O O Si O O Si O O O Y Y O Si O Y O O Y O O O O Y O O Y O Si O Y Y O O O Si O O Si O O O Y Y O Si O Y O O Y O O O O Y O O Y O Si O Y Y O O O Si O O Si O O O Y Y O Si O Y O O Y O O O O Y O O Y O Si O Y Y O O O Si O O Si O O O Y Y O Si O Y O O Y O O Mo Mo Mo Mo Mo Mo Mo Mo Mo Mo Mo Mo Mo Mo Mo Mo Mo Mo Mo Mo Mo Mo Mo Mo Mo Mo Mo Mo Mo Mo Mo Mo Mo Mo Mo Mo Mo Mo Mo Mo Mo Mo Mo Mo Mo Mo Mo Mo Mo Mo Mo Mo Mo Mo Mo", "positions_A": "3.56 8.61 38.55; 0.93 3.61 38.41; 4.09 6.56 38.24; 0.18 1.05 37.46; 2.64 1.47 37.80; 1.43 8.78 37.70; 5.52 4.90 37.77; 1.26 2.29 37.56; 2.20 6.51 37.36; 4.41 0.50 36.98; 0.47 5.16 36.93; 7.54 7.47 36.95; 4.88 7.42 36.42; 5.35 2.46 36.46; 5.33 4.09 36.38; 1.20 2.93 36.02; 2.56 8.93 35.86; 6.37 7.88 35.90; 6.12 9.47 35.64; 6.72 4.37 35.51; 4.00 4.62 35.57; 3.18 6.71 35.00; 7.25 1.94 35.13; 1.37 5.51 34.85; 2.31 0.02 34.38; 6.59 7.22 34.43; 2.41 3.52 34.28; 0.74 0.30 34.23; 3.21 1.37 34.22; 7.50 5.35 33.59; 2.82 8.39 33.44; 0.43 3.28 33.36; 6.30 1.45 33.13; 3.77 5.87 32.96; 7.02 8.87 32.91; 3.51 3.34 32.26; 5.95 4.42 32.23; 4.32 1.20 32.22; 0.17 7.01 32.15; 4.38 4.69 32.01; 5.21 8.76 31.66; 7.38 2.74 31.49; 3.38 7.56 31.37; 2.65 0.17 31.05; 7.89 0.29 30.97; 0.34 4.78 30.75; 0.22 6.40 30.65; 4.05 5.26 30.51; 5.49 1.83 30.38; 1.36 0.68 30.23; 1.24 2.30 30.10; 1.66 6.80 29.95; 6.91 6.92 29.78; 6.09 9.07 29.48; 2.17 4.32 29.42; 4.24 7.87 29.22; 5.16 2.39 28.87; 1.34 0.05 28.73; 5.24 5.89 28.64; 3.59 2.65 28.63; 6.01 3.75 28.62; 2.39 7.76 28.02; 5.81 1.21 27.94; 3.22 5.65 27.78; 1.18 3.82 27.51; 6.56 8.25 27.35; 2.01 1.71 27.28; 6.35 5.71 26.66; 0.82 6.81 26.66; 7.12 3.58 26.64; 3.03 9.41 26.58; 7.20 7.08 26.42; 0.18 1.61 26.06; 2.24 5.15 25.87; 6.30 0.40 25.82; 5.45 2.54 25.50; 2.75 2.67 25.35; 3.16 7.17 25.18; 3.05 8.79 25.07; 6.88 7.63 24.91; 0.36 4.20 24.78; 4.18 3.08 24.65; 4.08 4.70 24.56; 4.48 9.18 24.38; 1.79 9.32 24.22; 1.05 1.91 23.88; 4.98 6.71 23.82; 7.17 0.71 23.64; 0.04 4.78 23.27; 4.21 2.48 23.14; 0.12 8.27 23.07; 6.42 5.06 23.05; 0.91 6.13 23.02; 5.30 0.60 22.46; 0.65 3.61 22.31; 6.06 8.05 22.18; 4.00 6.21 21.92; 1.59 1.07 21.74; 4.90 4.09 21.67; 1.25 8.07 21.15; 3.69 9.21 21.05; 2.00 5.96 21.00; 5.94 2.15 20.95; 2.10 9.41 20.81; 3.07 4.03 20.48; 5.10 7.52 20.27; 1.25 2.75 20.27; 0.38 4.86 19.65; 5.63 5.12 19.78; 5.95 9.49 19.36; 6.06 1.56 19.43; 1.87 0.31 19.27; 3.11 6.81 19.19; 7.01 5.48 18.91; 6.95 7.10 18.97; 7.54 1.92 18.86; 4.88 2.22 18.53; 4.01 4.27 18.34; 7.87 8.94 18.07; 2.19 3.01 18.21; 2.78 7.13 17.60; 6.76 4.80 17.45; 3.22 1.08 17.55; 1.19 7.18 17.24; 3.41 8.52 17.08; 0.31 3.12 17.13; 3.59 5.88 16.92; 1.15 0.89 16.57; 0.08 9.53 6.00; 1.53 9.10 8.12; 0.08 9.51 10.37; 1.51 9.08 12.66; 0.18 0.01 14.86; 0.83 6.93 6.00; 2.28 6.49 8.12; 0.83 6.93 10.37; 2.29 6.52 12.61; 0.88 6.96 15.04; 1.58 4.32 6.00; 3.03 3.89 8.12; 1.58 4.34 10.35; 3.03 3.91 12.57; 1.63 4.36 14.62; 2.33 1.72 6.00; 3.78 1.29 8.12; 2.33 1.71 10.37; 3.77 1.25 12.60; 2.25 1.77 14.76; 2.98 8.66 6.00; 4.43 8.23 8.12; 2.98 8.65 10.37; 4.43 8.19 12.62; 3.08 8.61 14.81; 3.73 6.06 6.00; 5.18 5.62 8.12; 3.73 6.06 10.37; 5.20 5.62 12.62; 3.77 5.96 14.85; 4.48 3.46 6.00; 5.93 3.02 8.12; 4.47 3.46 10.34; 5.91 3.03 12.53; 4.46 3.36 14.73; 5.23 0.85 6.00; 6.68 0.42 8.12; 5.23 0.84 10.36; 6.66 0.40 12.57; 5.26 0.84 14.71; 5.88 7.79 6.00; 7.33 7.36 8.12; 5.88 7.79 10.37; 7.33 7.37 12.68; 5.95 7.81 14.77; 6.63 5.19 6.00; 0.13 4.76 8.12; 6.63 5.20 10.37; 0.13 4.82 12.59; 6.67 5.21 14.94; 7.38 2.59 6.00; 0.88 2.15 8.12; 7.38 2.59 10.34; 0.89 2.14 12.54; 7.27 2.64 14.51"}, "run_times": ["structure search with the learned potential PET-MAD and D3 (183 atoms): 470 s on 16 vCPUs (AMD EPYC).", "r²SCAN+rVV10 relaxation of the stack in our DFT code (183 atoms): 681 s on 32 vCPUs (AMD EPYC).", "r²SCAN+rVV10 gating of the stack with frozen ions in our DFT code (183 atoms): 862 s on 32 vCPUs (AMD EPYC).", "r²SCAN+rVV10 gating of the stack with relaxed ions in our DFT code (183 atoms): 2,086 s on 60 vCPUs (Intel Xeon).", "r²SCAN+rVV10 dielectric response of the bulk crystal in our DFT code (32 atoms): 361 s on 16 vCPUs (AMD EPYC)."]}